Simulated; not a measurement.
{"material": "amorphous In₄₉Zn₂₆Sn₂₅ oxide", "family": "amorphous oxide semiconductors", "design": {"base": "In", "second": "Zn", "second_percent": 26, "third": "Sn", "third_percent": 25, "fourth": null, "fourth_percent": 0}, "nominal_atomic_percent": {"In": 19.64, "O": 59.92, "Sn": 10.02, "Zn": 10.42}, "method": "One cell of this glass, which learned potentials quenched from the melt and DFT then relaxed. One cell's values scatter about the glass's. Springs kept the hot anions from pairing. So fast a quench leaves more disorder than a real glass has, and the composition may really crystallise or unmix. VASP then calculated the cells in r²SCAN+rVV10 at one k-point, without spin. A cell counts as relaxed if no force is over 0.15 eV/Å. A learned potential proposes how the ions follow a strain or a field, and directions in which it slides are pinned. That can leave one cell's modulus a fifth too high. The moduli are Voigt's averages, an upper bound. Neighbours are counted within 1.32 times the cation's usual distance to its three nearest anions, and their means are over the cations. The mean bond length averages each kind of bond's median. The formation energy is from the elements' crystals and molecules, whose runs had their own cutoff and k-meshes, with no correction. The electrons' responses are plain r²SCAN's. The spectrum is of independent electrons on a finer mesh, with the empty bands raised by HSE06's shift. Tauc's line is fitted where α is 30,000 to 200,000 per cm, and no gap is given where it ends well below the cells' lowest transitions. The index is at 633 nm, from ε∞ in a finite field, with that spectrum's dispersion.", "check_against_measurements": {"summary": "Against measurements on dense films and bulk glasses of oxides and oxynitrides, this method's mean error, and its root-mean-square error in a change, were: density 1% low and 5% (45 cases); Young's modulus 18% low and 21% (29 cases); index 1% high and 3% (34 cases); dielectric constant κ 3% low and 37% (76 cases); Tauc gap 13% low and 23% (31 cases, and 1 with no value). Over amorphous materials of all sorts, they were 1% high and 2% for 50 bond lengths, and 1% high and 13% for 53 coordination numbers. No formation energy or thermal conductivity was compared.", "properties": {"density": {"bar": "met", "least_change_taken_as_resolved": "12%"}, "Young's modulus": {"bar": "missed, with an error in a change of 21% (23% among films), against a bar of 11% and 64% for predicting no change", "least_change_taken_as_resolved": "26%"}, "refractive index": {"bar": "missed, with an error in a change of 4.1% among films, against a bar of 3.5% and 19% for predicting no change", "least_change_taken_as_resolved": "7%"}, "dielectric constant κ": {"bar": "missed, with an error in a change of 37% (45% among films), against a bar of 15% and 90% for predicting no change", "least_change_taken_as_resolved": "57%"}, "mean bond length": {"bar": "missed, with an error in a change of 2.7% among films, against a bar of 2% and 22% for predicting no change", "least_change_taken_as_resolved": "4%"}, "mean coordination number": {"bar": "missed, with an error in a change of 13% (15% among films), against a bar of 10% and 69% for predicting no change", "least_change_taken_as_resolved": "17%"}}}, "atoms_in_the_cell": {"In": 20, "O": 61, "Sn": 10, "Zn": 11}, "density_g_per_cm3": 6.57, "youngs_modulus_gpa": 112.78, "mean_coordination": 5.366, "mean_bond_length_angstrom": 2.095, "formation_energy_ev_per_atom": -1.734, "bulk_modulus_gpa": 111.422, "shear_modulus_gpa": 42.357, "failures": [], "structure_from_the_learned_potential": {"cubic_cell_side_angstrom": 10.961, "positions_angstrom": {"In": [[2.82, 3.344, 1.429], [0.002, 3.741, 2.811], [10.679, 6.06, 0.623], [5.028, 2.91, 9.548], [6.349, 9.677, 1.064], [6.556, 6.545, 8.902], [6.218, 4.141, 3.246], [0.029, 0.605, 0.644], [2.544, 2.433, 7.343], [0.354, 3.019, 9.952], [9.363, 5.488, 8.735], [8.348, 1.037, 3.547], [3.378, 10.502, 2.073], [0.393, 0.25, 4.55], [8.192, 3.658, 0.552], [2.417, 6.87, 1.986], [3.565, 2.007, 4.26], [10.059, 3.318, 5.959], [8.084, 8.954, 4.551], [1.588, 8.906, 7.18]], "O": [[1.388, 5.053, 1.546], [10.671, 9.542, 7.822], [5.177, 4.104, 7.82], [2.57, 4.54, 6.427], [3.36, 6.554, 8.126], [4.394, 9.799, 10.867], [3.693, 1.438, 8.797], [4.616, 2.877, 2.707], [8.036, 3.958, 6.271], [2.577, 7.355, 10.905], [5.413, 8.571, 8.425], [9.245, 10.705, 5.024], [0.763, 2.533, 1.089], [2.419, 0.353, 3.79], [0.964, 1.036, 9.555], [8.472, 7.431, 8.77], [7.382, 9.421, 6.64], [0.288, 6.508, 9.457], [7.53, 4.792, 9.455], [5.396, 0.007, 2.364], [7.47, 10.211, 10.312], [9.062, 7.215, 5.931], [0.54, 7.822, 1.531], [2.019, 3.783, 8.959], [4.085, 4.092, 10.929], [3.567, 8.521, 2.87], [8.95, 7.492, 0.751], [5.385, 6.969, 10.475], [0.814, 9.124, 5.121], [1.684, 6.779, 4.034], [9.549, 7.83, 3.516], [9.024, 1.045, 7.968], [9.319, 1.809, 10.751], [4.241, 5.816, 2.497], [2.396, 9.412, 9.066], [10.721, 4.321, 7.681], [6.754, 4.928, 1.364], [4.205, 6.999, 5.228], [3.55, 1.403, 0.725], [6.451, 1.758, 8.212], [6.002, 8.83, 4.546], [10.267, 9.68, 10.909], [5.375, 4.202, 5.193], [7.471, 2.527, 2.441], [6.581, 2.179, 10.817], [4.217, 1.943, 6.161], [3.48, 9.359, 6.25], [0.748, 1.589, 6.473], [6.948, 6.091, 3.881], [6.395, 7.821, 1.903], [10.645, 10.783, 2.56], [1.811, 10.331, 0.658], [10.16, 2.204, 4.122], [9.945, 4.41, 10.461], [6.197, 6.577, 6.825], [10.803, 4.957, 4.731], [0.914, 6.946, 6.74], [8.096, 10.02, 2.492], [9.418, 4.89, 2.004], [7.02, 1.447, 5.26], [2.058, 3.351, 3.571]], "Sn": [[4.413, 5.492, 6.562], [7.814, 1.08, 9.573], [1.525, 5.569, 8.105], [3.938, 8.105, 9.698], [5.379, 8.632, 6.46], [2.934, 0.216, 10.131], [10.85, 7.08, 4.942], [9.871, 9.003, 1.902], [6.206, 2.819, 6.487], [5.243, 7.305, 3.432]], "Zn": [[7.972, 0.32, 6.522], [5.054, 5.549, 0.692], [1.938, 4.959, 4.63], [1.081, 8.652, 10.646], [8.758, 8.739, 10.128], [5.657, 1.7, 1.522], [9.09, 8.608, 7.338], [7.674, 5.787, 5.68], [10.858, 0.467, 7.974], [2.691, 8.559, 4.617], [7.895, 6.43, 2.047]]}}, "structure_relaxed_by_dft": {"cubic_cell_side_angstrom": 10.938, "positions_angstrom": {"In": [[2.823, 3.348, 1.43], [0.007, 3.729, 2.809], [10.647, 6.047, 0.62], [5.015, 2.909, 9.538], [6.327, 9.653, 1.071], [6.53, 6.509, 8.879], [6.196, 4.137, 3.236], [0.035, 0.599, 0.647], [2.535, 2.44, 7.326], [0.356, 3.019, 9.937], [9.339, 5.473, 8.7], [8.327, 1.027, 3.533], [3.365, 10.476, 2.066], [0.387, 0.244, 4.542], [8.172, 3.652, 0.548], [2.41, 6.857, 1.967], [3.566, 1.98, 4.244], [10.039, 3.298, 5.949], [8.062, 8.922, 4.542], [1.588, 8.891, 7.156]], "O": [[1.385, 5.039, 1.531], [10.655, 9.51, 7.827], [5.168, 4.109, 7.813], [2.567, 4.535, 6.418], [3.363, 6.554, 8.113], [4.394, 9.787, 10.848], [3.689, 1.436, 8.774], [4.608, 2.867, 2.7], [8.027, 3.95, 6.284], [2.58, 7.329, 10.871], [5.396, 8.581, 8.406], [9.223, 10.671, 5.015], [0.766, 2.526, 1.088], [2.404, 0.332, 3.789], [0.971, 1.039, 9.533], [8.442, 7.403, 8.75], [7.364, 9.404, 6.628], [0.29, 6.519, 9.445], [7.506, 4.758, 9.431], [5.38, 0.006, 2.392], [7.44, 10.193, 10.29], [9.055, 7.186, 5.936], [0.537, 7.806, 1.522], [2.026, 3.784, 8.952], [4.077, 4.106, 10.904], [3.561, 8.498, 2.848], [8.921, 7.473, 0.746], [5.402, 6.992, 10.465], [0.801, 9.096, 5.105], [1.679, 6.76, 4.005], [9.524, 7.799, 3.505], [9.016, 1.065, 7.957], [9.304, 1.806, 10.734], [4.228, 5.786, 2.499], [2.392, 9.397, 9.041], [10.71, 4.316, 7.662], [6.743, 4.924, 1.365], [4.182, 6.981, 5.21], [3.542, 1.408, 0.72], [6.435, 1.745, 8.193], [5.982, 8.816, 4.536], [10.235, 9.665, 10.878], [5.373, 4.206, 5.185], [7.465, 2.532, 2.438], [6.57, 2.175, 10.801], [4.209, 1.956, 6.148], [3.47, 9.35, 6.227], [0.744, 1.585, 6.453], [6.934, 6.085, 3.885], [6.377, 7.799, 1.907], [10.614, 10.755, 2.558], [1.803, 10.298, 0.653], [10.133, 2.189, 4.111], [9.916, 4.407, 10.429], [6.176, 6.581, 6.807], [10.781, 4.936, 4.721], [0.921, 6.93, 6.726], [8.07, 9.992, 2.481], [9.4, 4.883, 2.005], [7.012, 1.454, 5.243], [2.057, 3.331, 3.568]], "Sn": [[4.403, 5.486, 6.547], [7.798, 1.079, 9.556], [1.53, 5.568, 8.099], [3.937, 8.099, 9.679], [5.368, 8.632, 6.45], [2.923, 0.216, 10.106], [10.832, 7.05, 4.928], [9.845, 8.978, 1.891], [6.194, 2.816, 6.476], [5.226, 7.286, 3.431]], "Zn": [[7.97, 0.323, 6.511], [5.055, 5.564, 0.687], [1.955, 4.948, 4.611], [1.059, 8.613, 10.586], [8.722, 8.714, 10.103], [5.659, 1.689, 1.528], [9.07, 8.594, 7.331], [7.665, 5.773, 5.676], [10.842, 0.458, 7.967], [2.682, 8.544, 4.593], [7.894, 6.418, 2.071]]}}, "run_times": ["melt and quench on the learned potential PET-MAD-S 1.6 (with VASP's single points, to correct its pressure), 6 runs (100 to 103 atoms): 2,706 to 5,806 s each on 16 vCPUs (AMD EPYC, Intel Xeon).", "r²SCAN+rVV10 relaxation in VASP, 6 runs (100 to 103 atoms): 1,179 to 4,791 s each on 16 vCPUs (AMD EPYC, Intel Xeon).", "r²SCAN response to a field in VASP, 4 runs (100 to 102 atoms): 1,670 to 4,096 s each on 16 vCPUs (AMD EPYC, Intel Xeon).", "r²SCAN+rVV10 force constants in VASP, 4 runs (100 to 102 atoms): 1,495 to 2,559 s each on 16 vCPUs (AMD EPYC, Intel Xeon).", "r²SCAN+rVV10 elastic constants in VASP, 6 runs (100 to 103 atoms): 2,269 to 7,952 s each on 16 vCPUs (AMD EPYC).", "HSE06 levels in VASP, 4 runs (100 to 102 atoms): 310 to 409 s each on 16 vCPUs (AMD EPYC, Intel Xeon).", "r²SCAN optical spectrum in VASP, 4 runs (100 to 102 atoms): 1,328 to 2,127 s each on 16 vCPUs (AMD EPYC, Intel Xeon)."]}